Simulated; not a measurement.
{"formula": "PdRh5Te8", "space_group": "F-43m", "property": "electric field gradients and quadrupole couplings", "method": {"name": "r²SCAN", "program": "dft", "known_error": "In our tests on 74 crystals, 83 quadrupole couplings of various elements lay typically 10% from the measured ones, and within 25% four times in five, though small ones can be far off."}, "notes": ["The gradients are for atoms at rest. Vzz is the tensor's principal value of largest size. A site's number counts its element's sites in the structure's order.", "Spin–orbit coupling is left out, which can move the gradients at and beside Te. In our tests it moved some heavy elements' by next to nothing, and Bi's in Bi₂Se₃ by over half."], "values": {"sites": {"Pd": {"Vzz_1e21_V_per_m2": 0.0}, "Rh1": {"Vzz_1e21_V_per_m2": 0.0}, "Rh2": {"Vzz_1e21_V_per_m2": -2.64, "asymmetry": 0.0, "Vzz_axis": "along ⟨111⟩"}, "Te1": {"Vzz_1e21_V_per_m2": null}, "Te2": {"Vzz_1e21_V_per_m2": null}}}, "structure": {"cell": {"a": 11.028}, "sites": [["Pd", "4a", 0, 0, 0], ["Rh", "4c", 0.25, 0.25, 0.25], ["Rh", "16e", 0.6253, 0.6253, 0.6253], ["Te", "16e", 0.3832, 0.3832, 0.3832], ["Te", "16e", 0.864, 0.864, 0.864]], "relaxed_in": "r²SCAN", "starting_structure": "a calculated one from the Alexandria database"}, "ground_state": {"method": "r²SCAN", "program": "dft", "energy_above_hull_meV_per_atom": 0, "magnetic_order": "none"}, "notes_on_the_results": {"notes": ["In 10²¹ V/m², Vzz comes out as +0.39 (asymmetry 0.00) at Te1 and +0.07 (asymmetry 0.00) at Te2. That isn't given as a value, since it changes much with the k-points.", "By Löwdin's projections, Rh2's d orbitals hold 8.39 electrons, and dxy + dx²−y² − (dxz + dyz)/2 − dz² is −0.07, with z along the axis of Vzz. These counts move charge from anions to cations, so they compare only between sites with like neighbours, and to about 0.03 electron. A positive imbalance makes Vzz more positive, but uneven p orbitals, which aren't counted, often outweigh it."]}, "run_times": {"this_property": ["r²SCAN single point with electric field gradients, 2 runs (14 atoms): 30 s (7×7×7 k-mesh) and 38 s (8×8×8 k-mesh) on 4 vCPUs (AMD EPYC).", "r²SCAN single point (14 atoms, 7×7×7 k-mesh): 39 s on 4 vCPUs (AMD EPYC).", "Together these used 7.1 vCPU-minutes."]}}